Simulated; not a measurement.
{"formula": "PbAsO2Cl", "space_group": "P2_12_12_1", "property": "Bader charges", "method": {"name": "r²SCAN, with Bader's analysis of the density", "program": "our DFT code", "known_error": "In our tests on over 100 crystals, our DFT code's and VASP's mean charges of an element differed by 0.01 e in the median, and by about 0.3 e at most, in perchlorates, where our DFT code's match a calculation with all the electrons."}, "notes": ["A Bader charge is not an oxidation state: in a salt it's usually smaller, and in an alloy it also counts how the atoms share the space.", "Our own script averages the atoms' charges, and gives any maximum of the density on a bond between two like atoms of a non-metal or metalloid to those atoms.", "The values leave out spin–orbit coupling.", "The remaining notes are on the crystal's structure and ground state.", "The gap in r²SCAN is typically 20 to 30% too narrow, by our tests.", "With spin–orbit coupling a gap in r²SCAN is usually too narrow, so it needn't be nearer the real one than the gap without."], "caution": "The crystal's structure or ground state is in some doubt; see the notes after the results.", "structure": {"cell": {"a": 7.007, "b": 9.985, "c": 11.449}, "sites": [["Pb", "4a", 0.0751, 0.0021, 0.4914], ["Pb", "4a", 0.1611, 0.3364, 0.7147], ["As", "4a", 0.0813, 0.6191, 0.4659], ["As", "4a", 0.1982, 0.3074, 0.1995], ["O", "4a", 0.0337, 0.7458, 0.3533], ["O", "4a", 0.1605, 0.4738, 0.1581], ["O", "4a", 0.1657, 0.745, 0.5709], ["O", "4a", 0.2016, 0.4268, 0.9051], ["Cl", "4a", 0.0663, 0.7652, 0.0314], ["Cl", "4a", 0.1551, 0.0203, 0.7587]], "relaxed_in": "r²SCAN", "starting_structure": "a measured one from the Crystallography Open Database"}, "values": {"mean_charges_e": {"Pb": 1.42, "As": 1.78, "O": -1.24, "Cl": -0.72}, "mean_basin_volumes_Å3": {"Pb": 23.0, "As": 17.6, "O": 14.6, "Cl": 30.5}}, "ground_state": {"method": "r²SCAN", "program": "our DFT code", "energy_above_hull_meV_per_atom": 0, "magnetic_order": "none"}, "notes_on_the_results": {"notes": ["The remaining notes are on the crystal's structure and ground state.", "The ground state's band edges weren't searched for again with spin–orbit coupling, so its gap with that may be too wide."]}, "run_times": {"this_property": ["Our DFT code, r²SCAN single point with Bader charges (40 atoms, 54 k-points): 43 s on 16 vCPUs (AMD EPYC)."]}}